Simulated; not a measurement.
{"material": "amorphous B₅₀Si₅₀ at 2.318 g/cm³", "nominal_atomic_percent": {"B": 50.0, "Si": 50.0}, "how_its_cells_were_made": "Learned potentials (NEPs) cooled 6 melts of about 100 atoms (starting temperature 2300 to 2600 K) at 4.9 to 21 K/ps, at the stated density. Of several coolings of each, the amorphous one of lowest energy was annealed by the learned potential PET-MAD. The amorphous ones were 6 from NEP89. VASP, in r²SCAN+rVV10 without spin, then relaxed each glass's atoms at 0 K. Springs hindered gas molecules from forming while it was hot. The density is an input. So fast a quench leaves far more dangling bonds than a real film has, and the composition may really crystallise or unmix.", "cell": "Number 6 of 6. One cell's values scatter about the glass's.", "atoms_in_the_cell": {"B": 50, "Si": 50}, "structure": {"method": "A learned potential's quench, last relaxed in r²SCAN+rVV10 by our DFT code.", "cubic_cell_side_angstrom": 11.169, "positions_angstrom": {"B": [[10.46, 2.92, 0.72], [2.77, 10.92, 9.01], [11.15, 0.7, 10.33], [0.99, 2.32, 5.57], [2.07, 5.17, 5.5], [1.83, 8.21, 7.05], [0.55, 3.13, 7.2], [2.11, 3.54, 7.98], [4.54, 5.26, 1.23], [5.29, 0.14, 7.16], [3.28, 8.93, 0.34], [7.42, 5.36, 8.47], [0.7, 2.25, 10.92], [2.84, 8.1, 1.75], [4.48, 8.25, 1.66], [1.99, 2.03, 6.99], [3.72, 10.81, 7.62], [5.0, 8.55, 0.05], [6.1, 8.08, 5.02], [2.82, 5.27, 1.57], [11.11, 3.8, 2.02], [8.97, 2.07, 0.5], [0.05, 8.41, 0.43], [1.76, 5.94, 0.27], [1.93, 6.7, 1.87], [1.32, 4.93, 7.2], [4.01, 6.29, 9.6], [9.42, 0.55, 10.85], [0.75, 2.25, 1.52], [6.39, 5.9, 7.29], [10.12, 2.12, 10.3], [10.22, 7.71, 10.39], [3.77, 8.0, 9.99], [8.05, 5.6, 9.98], [10.41, 6.88, 8.98], [1.16, 0.71, 0.53], [3.49, 3.02, 6.9], [2.8, 2.34, 5.41], [3.04, 4.72, 6.9], [9.8, 7.08, 0.77], [5.01, 5.47, 10.72], [1.75, 7.76, 0.36], [1.97, 3.61, 4.51], [9.67, 6.01, 10.44], [3.84, 6.62, 2.22], [2.37, 6.71, 10.03], [2.1, 0.46, 7.58], [3.5, 3.99, 5.36], [3.21, 5.08, 10.82], [5.39, 7.2, 10.16]], "Si": [[3.99, 2.07, 2.26], [0.24, 4.23, 5.46], [5.1, 2.09, 7.83], [7.19, 9.74, 4.53], [10.83, 10.41, 0.67], [0.46, 11.01, 8.58], [9.08, 0.6, 1.98], [2.35, 3.3, 10.01], [7.26, 0.11, 7.93], [3.95, 1.56, 9.85], [6.91, 7.33, 8.85], [4.37, 5.92, 7.68], [5.55, 3.83, 2.26], [8.8, 2.15, 3.97], [7.64, 9.78, 2.24], [8.9, 8.56, 8.98], [1.54, 7.15, 5.3], [6.26, 10.12, 0.38], [2.49, 8.5, 3.7], [2.05, 3.64, 2.49], [10.68, 0.98, 4.81], [10.49, 7.72, 4.46], [9.61, 9.89, 5.17], [0.38, 0.54, 2.61], [5.86, 6.83, 0.97], [3.55, 8.82, 8.17], [7.03, 2.71, 0.64], [8.11, 7.4, 1.9], [5.25, 1.06, 0.54], [7.99, 10.56, 10.03], [5.81, 0.38, 5.24], [2.72, 10.8, 10.98], [4.68, 7.89, 3.64], [11.04, 5.2, 0.51], [0.05, 7.29, 2.24], [9.43, 5.22, 8.48], [1.75, 10.07, 6.37], [6.56, 4.31, 10.2], [1.15, 6.71, 8.33], [5.45, 4.28, 4.58], [6.9, 2.49, 5.28], [3.76, 0.97, 4.26], [6.73, 6.16, 5.3], [9.88, 4.21, 3.61], [7.62, 2.37, 7.56], [8.66, 6.24, 3.95], [5.42, 7.96, 6.9], [9.95, 2.94, 8.37], [1.99, 10.66, 4.07], [9.54, 10.23, 7.48]]}}, "density": {"method": "It's an input.", "g_per_cm3": 2.32}, "pressure": {"method": "The static pressure at that density, in r²SCAN+rVV10 by our DFT code.", "known_error": "It was within 1.5 GPa of VASP's in 19 films. It depends on the quench, and isn't a prediction of a deposited film's stress.", "gpa": -2.9}, "thermal_conductivity": {"method": "Calculated by the harmonic theory of Allen and Feldman, in r²SCAN+rVV10 without spin, by our plane-wave PAW DFT code. That relaxed the cell's atoms again at its volume, to 0.003 eV/Å, and found its force constants by perturbation theory, at 500 eV and the k-point (¼, ¼, ¼). They were interpolated to 4×4×4 wavevectors. The long-ranged forces of the Born charges are left out in this cell, where the filled and empty levels at that k-point, which may be a defect's, lie within 0.5 eV, and the levels there are smeared by 0.05 eV. A mode's diffusivity sums its couplings to the others by the heat flux, and we gave that sum's delta function a Gaussian's standard deviation of 1.4 meV, which is four spacings of the lower half of the modes. The modes have Bose–Einstein statistics, and the structure is frozen at every temperature. Anharmonicity, the long free paths of sound waves, any electrons' heat and a film's interfaces are left out.", "known_error": "It failed its check, and can read far too low. For 17 films of silicon nitride, silicon and carbon at room temperature, it gave a median 0.7 of the measured value, and 0.4 to 1.0 for eight in ten. It told them apart no better than one constant does. Hydrogenated silicon came out at a third of the measured value, and a bulk diamond-like carbon at under a tenth. Three carbon films read 0.8 to 1.5 at room temperature, and 0.4 to 0.9 at 100 K.", "cautions": ["Some of these results are doubtful; see the notes after them."], "at_300_k_w_per_m_k": 0.748, "along_x_y_and_z_at_300_k_w_per_m_k": [0.801, 0.704, 0.738], "by_temperature_w_per_m_k": {"100 K": 0.395, "150 K": 0.552, "200 K": 0.649, "250 K": 0.709, "300 K": 0.748, "400 K": 0.793, "500 K": 0.816, "600 K": 0.83}, "notes_on_the_results": {"cautions": ["In this cell, halving or doubling the Gaussian changes the value at 100 K by 18%."]}}, "run_times": ["r²SCAN+rVV10 relaxation, perturbation theory and Allen–Feldman sums in our DFT code (100 atoms): 351 s on 16 vCPUs (AMD EPYC)."]}